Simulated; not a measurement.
{"formula": "CoPt7", "space_group": "Fm-3m", "property": "optical response and colour of a metal", "method": {"name": "r²SCAN", "program": "dft", "known_error": "In our tests on 21 metals, its reflectance near 633 nm missed the measured one by 4 percentage points in the median, but by 19 to 28 in copper, TiN and AuAl₂, and in an earlier test by 38 in VN."}, "notes": ["The spectrum is that of independent particles, without local fields or spin–orbit coupling. The free electrons' damping isn't calculated, but taken as 0.1 eV. The transitions between bands are smeared by 0.1 eV, and their lifetimes, which would smooth peaks and dips, are left out.", "A reflectance is a flat surface's at normal incidence, and the colour is that of its mirror reflection in daylight. They and ε are means over polarisations. The film is free-standing and has that mean ε, and the sunlight is AM1.5G. The sphere is far smaller than the wavelength, and a value for a range is a mean over photon energy.", "These are the figures of the magnetic order that is given, and can change much with that order. The plasma energy and colour can be far off if the moments are false.", "The lowest plasmon is taken as the first energy at which ε₁ rises through zero with an ε₂ under 2, or under 5 if that zero is sharp.", "The remaining notes are on the crystal's structure and ground state.", "r²SCAN puts the magnetic metals Cr, Fe and Co too low in energy beside many of their compounds, so one that has been made can seem unstable, most of all where that element is among its competing phases.", "r²SCAN can give a metal moments that are too large, or that the real one lacks, and can choose the wrong order."], "values": {"unscreened_plasma_energy_of_free_electrons_eV": 7.09, "lowest_plasmon_eV": null, "interband_onset_eV": null, "reflectance_percent": {"450 nm": 69, "550 nm": 73, "633 nm": 75, "650 nm": 76}, "permittivity_at_633_nm": {"ε1": -21, "ε2": 23}, "interband_ε2": {"0.5 eV": 71, "0.75 eV": 62, "1 eV": 57, "1.25 eV": 43, "1.5 eV": 31, "2 eV": 21, "3 eV": 11, "5 eV": 4.9}, "plasmonic_quality_−ε1/ε2_at_633_nm": 0.9, "colour_CIELAB": {"L*": 88, "a*": 0, "b*": 3, "C*": 3}, "sunlight_absorbed_by_an_opaque_piece_percent": 23, "daylight_through_a_10_nm_film_percent": 18, "absorption_of_a_small_sphere_in_water_um2_per_um3": {"400 to 700 nm": 12, "700 to 1350 nm": 2.4}, "mean_interband_ε2_from_800_to_2500_nm": 52}, "structure": {"cell": {"a": 7.821}, "sites": [["Co", "4a", 0, 0, 0], ["Pt", "4b", 0.5, 0.5, 0.5], ["Pt", "24d", 0, 0.25, 0.25]], "relaxed_in": "r²SCAN", "starting_structure": "a calculated one from the Alexandria database"}, "ground_state": {"method": "r²SCAN", "program": "dft", "energy_above_hull_meV_per_atom": 3, "magnetic_order": "ferromagnetic"}, "notes_on_the_results": {"notes": ["The mean ε₁ first rises through zero at 6.34 eV, but with an ε₂ of 3.4 that is too damped to count as a plasmon. With such a loss a zero counts only if its width is under a fifth of its energy, and this one's width is 2.87 eV. The mean ε has no plasmon up to 24 eV.", "The mean ε₂ of the transitions between bands is already over 1 at 0.3 eV, the lowest energy that is looked at, so no onset is given.", "The absorption of a small sphere of it in water has no strong, clear peak between 0.5 and 5 eV, but rises to 109 μm² per μm³ by 5 eV. The sphere's plasmon needs ε₁ near −3.5 and a small ε₂."]}, "run_times": {"this_property": ["r²SCAN single point with independent-particle optics (8 atoms, 9×9×9 k-mesh, 77 empty bands, spin-polarised): 5.9 min on 4 vCPUs (AMD EPYC)."]}}